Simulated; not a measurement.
{"formula": "Rb2Cr2O7", "space_group": "C2/c", "property": "relaxed structure and formation energy", "method": {"name": "r²SCAN", "program": "dft", "known_error": "On oxides and halides in our tests, it missed measured formation enthalpies by 0.07 eV per atom and volumes by 1% on average. Its competing phases and elements may have used any of our builds. Put on one zero, their energies agreed within 0.13 meV per atom in nine of ten, but about one magnetic run in fifty ended in another state."}, "notes": ["A learned potential took the relaxation's first steps, and DFT finished it. No distortion of lower symmetry was looked for, except any that an order of spins or orbitals brings, so the crystal may be unstable against one.", "The hull is built from a list of measured and predicted phases of these elements, in the same method. Most of those were relaxed by a learned potential and then loosely by DFT, which in a few left the potential's cell as it was.", "In our tests the cohesive energies of 22 transition metals missed by 0.4 eV per atom on average, and a compound carries its elements' errors in proportion.", "A label such as O1 counts that element's sites, in the structure's order.", "The formation energy is relative to bcc Rb, antiferromagnetic bcc Cr and O₂ molecules.", "In a chromate or an alkali metal's vanadate, the gap in r²SCAN can be too wide, as four were by 15 to 23% in our tests."], "structure": {"cell": {"a": 13.326, "b": 7.605, "c": 7.712, "beta": 91.57}, "sites": [["Rb", "8f", 0.1461, 0.1453, 0.3516], ["Cr", "8f", 0.101, 0.3289, 0.859], ["O", "4e", 0, 0.5632, 0.25], ["O", "8f", 0.0585, 0.2016, 0.0073], ["O", "8f", 0.1583, 0.2093, 0.7203], ["O", "8f", 0.1763, 0.4737, 0.9397]], "relaxed_in": "r²SCAN", "before_relaxation": {"source": "a measured one from the Crystallography Open Database", "space_group": "C2/c", "cell": {"a": 13.332, "b": 7.552, "c": 7.734, "beta": 92.04}, "sites": [["Rb", "8f", 0.1439, 0.1527, 0.3468], ["Cr", "8f", 0.1012, 0.3266, 0.8572], ["O", "4e", 0, 0.5612, 0.25], ["O", "8f", 0.0579, 0.1948, 0.0014], ["O", "8f", 0.1576, 0.2098, 0.7163], ["O", "8f", 0.178, 0.4729, 0.9418]]}}, "values": {"formation_energy_eV_per_atom": -2.033, "energy_above_hull_meV_per_atom": 0, "cohesive_energy_eV_per_atom": 4.61, "band_gap_eV": 3.11, "gap_is_direct": true, "least_direct_gap_eV": 3.11, "density_g_per_cm3": 3.29, "volume_Å3_per_atom": 17.76, "magnetic_order": "none", "dimensions_of_bonding": 3, "is_polar": false, "nearest_neighbours_Å": {"Cr–O": 1.6, "Rb–O": 2.89}, "neighbours": {"Rb": "9 O at 2.89 to 3.43 Å [1 more O at 3.80 Å]", "Cr": "4 O (1 at 1.60, 2 at 1.61 and 1 at 1.77 Å) [CrO₄ tetrahedron, uneven bonds]", "O1": "2 Cr at 1.77 Å (125° apart)", "O2": "1 Cr at 1.61 Å and 3 Rb (1 at 2.90, 1 at 2.99 and 1 at 3.14 Å)", "O3": "1 Cr at 1.61 Å and 3 Rb (2 at 2.89 and 1 at 2.90 Å)", "O4": "1 Cr at 1.60 Å and 3 Rb (1 at 3.00, 1 at 3.11 and 1 at 3.43 Å)"}, "shortest_distances_of_other_pairs_Å": {"Cr–Cr": 3.14, "Rb–Cr": 3.66, "Rb–Rb": 3.89}, "lowest_mixture_of_other_formulas": [{"formula": "Rb2Cr3O10", "space_group": "Pbca", "share_of_atoms": 0.682, "formation_energy_eV_per_atom": -1.935, "structure_is_from": "the Materials Project"}, {"formula": "Rb2CrO4", "space_group": "Pnma", "share_of_atoms": 0.318, "formation_energy_eV_per_atom": -2.148, "structure_is_from": "the Materials Project"}], "energy_above_that_mixture_meV_per_atom": -30}, "measured": ["Measured at an unlisted temperature: a = 13.332 Å, b = 7.552 Å, c = 7.734 Å and β = 92.04° (Acta Chemica Scandinavica 25, 35, 1971; COD 1527737). The relaxed volume is 0.4% larger. In the measured cell, the relaxed fractional coordinates put every atom within 0.08 Å of its measured place.", "Measured on Rb2Cr2O7 (triclinic, P-1): density 3.125 g/cm³.", "Measured on Rb2Cr2O7 (phase not stated): density 3.1 g/cm³.", "Measured: volume 17.69 Å³/atom (diffraction)."], "notes_on_the_results": {"notes": ["Through its 4 O, Cr shares a corner with 1 Cr (Cr–O–Cr 125°). That count leaves out Rb.", "Another structure of this formula, a measured one (COD 1527736) in space group P2_1/c, lies 1 meV per atom above the crystal, which counts as a tie, and its volume is about 2% larger.", "The relaxed crystal is itself among the listed phases, one from the Materials Project, and the Materials Project or the COD lists a sample in its space group.", "No moments survive from a start with parallel spins.", "The band gap is direct, at a point near k = (0.01, 0.47, 0.05). The valence bands are as high at a point near k = (0.08, 0.44, 0.17), to within 0.01 eV. The conduction bands are as low at Γ, to within 0.01 eV. Here k is in the reciprocal axes of the conventional cell."]}, "run_times": {"relaxation_and_ground_state": ["The learned potential PET-OMat, first guess at the structure, which DFT may not use (22 atoms): 10 s on 4 vCPUs (AMD EPYC).", "r²SCAN single point, 2 runs (22 atoms): 22 s (120 k-points) and 30 s (3×3×3 k-mesh, spin-polarised) on 4 vCPUs (Intel Xeon).", "r²SCAN relaxation (22 atoms, 3×3×3 k-mesh, 7 steps): 7 s on 16 vCPUs (AMD EPYC).", "r²SCAN single point with band energies (22 atoms, 3×3×3 k-mesh, bands at 66 k-points): 14 s on 16 vCPUs (AMD EPYC).", "r²SCAN single point with band energies (22 atoms, 3×3×3 k-mesh, bands at 43 k-points): 15 s on 4 vCPUs (AMD EPYC 9R45).", "r²SCAN single point with band energies (22 atoms, 3×3×3 k-mesh, bands at 15 k-points): 3 s on one H100 GPU.", "Together these used 11 vCPU-minutes and 3 s of an H100."]}}